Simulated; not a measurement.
{"formula": "Cu6MnTaS8", "space_group": "P-4m2", "property": "relaxed structure and formation energy", "method": {"name": "r²SCAN", "program": "dft", "known_error": "On compounds other than oxides and halides in our tests, it missed measured formation enthalpies by 0.06 eV per atom and volumes by 1.6% on average. Its competing phases and elements may have used any of our builds. Put on one zero, their energies agreed within 0.13 meV per atom in nine of ten, but about one magnetic run in fifty ended in another state."}, "notes": ["A learned potential took the relaxation's first steps, and DFT finished it. No distortion of lower symmetry was looked for, except any that an order of spins or orbitals brings, so the crystal may be unstable against one.", "The values with spin–orbit coupling rest on a further run, with no atom moved and the spins started along c. All the others leave it out.", "The hull is built from a list of measured and predicted phases of these elements, in the same method. Most of those were relaxed by a learned potential and then loosely by DFT, which in a few left the potential's cell as it was.", "In our tests the cohesive energies of 22 transition metals missed by 0.4 eV per atom on average, and a compound carries its elements' errors in proportion.", "A label such as Cu1 counts that element's sites, in the structure's order.", "Our list of phases has no other structure of this formula, so none was compared.", "r²SCAN can choose the wrong magnetic order, or give one to a crystal that really has none."], "caution": "Some of these results are doubtful; see the notes after them.", "values": {"formation_energy_eV_per_atom": -0.593, "energy_above_hull_meV_per_atom": 19, "cohesive_energy_eV_per_atom": 4.23, "band_gap_eV": 0.73, "density_g_per_cm3": 4.49, "volume_Å3_per_atom": 20.19, "magnetic_order": "antiferromagnetic", "kind_of_order_is_decided_in_this_method": true, "net_moment_μB_per_formula_unit": 0.0, "formation_energy_with_spin_orbit_eV_per_atom": -0.591, "band_gap_with_spin_orbit_eV": 0.7, "dimensions_of_bonding": 3, "is_polar": false, "nearest_neighbours_Å": {"Mn–S": 2.18, "Cu–S": 2.29, "Ta–S": 2.31}, "neighbours": {"Cu1": "4 S at 2.35 Å and 2 Ta at 2.73 Å [CuS₄ tetrahedron]", "Cu2": "4 S at 2.30 Å and 2 Mn at 2.73 Å [CuS₄ tetrahedron, angles 101 to 114°]", "Cu3": "4 S (2 at 2.29 and 2 at 2.36 Å), 1 Mn at 2.69 Å and 1 Ta at 2.75 Å [CuS₄ tetrahedron, angles 102 to 112°]", "Mn": "4 S at 2.18 Å and 6 Cu (4 at 2.69 and 2 at 2.73 Å) [MnS₄ tetrahedron]", "Ta": "4 S at 2.31 Å and 6 Cu (2 at 2.73 and 4 at 2.75 Å) [TaS₄ tetrahedron]", "S1": "1 Ta at 2.31 Å and 3 Cu (1 at 2.35 and 2 at 2.36 Å)", "S2": "1 Mn at 2.18 Å and 3 Cu (2 at 2.29 and 1 at 2.30 Å)"}, "shortest_distances_of_other_pairs_Å": {"Cu–Cu": 3.8}, "lowest_mixture_of_other_formulas": [{"formula": "Cu3TaS4", "space_group": "P-43m", "share_of_atoms": 0.5, "formation_energy_eV_per_atom": -0.722, "structure_is_from": "the Materials Project"}, {"formula": "CuMn2S4", "space_group": "Fd-3m", "share_of_atoms": 0.219, "formation_energy_eV_per_atom": -0.788, "structure_is_by_analogy": true}, {"formula": "Cu3S2", "space_group": "P-42_1m", "share_of_atoms": 0.156, "formation_energy_eV_per_atom": -0.267, "structure_is_by_analogy": true}, {"formula": "CuS", "space_group": "R-3m", "share_of_atoms": 0.125, "formation_energy_eV_per_atom": -0.293, "structure_is_from": "our own calculations"}], "energy_above_that_mixture_meV_per_atom": 19}, "structure": {"cell": {"a": 7.698, "c": 5.453}, "sites": [["Cu", "1a", 0, 0, 0], ["Cu", "1b", 0.5, 0.5, 0], ["Cu", "4i", 0.253, 0.253, 0.5], ["Mn", "1c", 0.5, 0.5, 0.5], ["Ta", "1d", 0, 0, 0.5], ["S", "4j", 0.245, 0, 0.2563], ["S", "4k", 0.27, 0.5, 0.268]], "relaxed_in": "r²SCAN", "before_relaxation": {"source": "a calculated one, made by putting other elements into a structure from the Materials Project or the Crystallography Open Database and relaxing it with the learned potential PET-OMat", "space_group": "P-4m2", "cell": {"a": 7.731, "c": 5.493}, "sites": [["Cu", "1a", 0, 0, 0], ["Cu", "1b", 0.5, 0.5, 0], ["Cu", "4i", 0.2539, 0.2539, 0.5], ["Mn", "1c", 0.5, 0.5, 0.5], ["Ta", "1d", 0, 0, 0.5], ["S", "4j", 0.245, 0, 0.2565], ["S", "4k", 0.2702, 0.5, 0.2674]]}}, "notes_on_the_results": {"notes": ["Through its 4 S, Cu1 shares edges with 2 Ta, and corners with 8 Cu (Cu–S–Cu 111°). Through its 4 S, Cu2 shares edges with 2 Mn, and corners with 8 Cu (Cu–S–Cu 113°). Through its 4 S, Cu3 shares edges with 1 Mn and 1 Ta, and corners with 8 Cu (Cu–S–Cu 111 to 113°). Through its 4 S, Mn shares edges with 6 Cu. Through its 4 S, Ta shares edges with 6 Cu.", "The formation energy is relative to fcc Cu, antiferromagnetic δ-Mn (lower in r²SCAN than its usual form), bcc Ta and orthorhombic S₈.", "The CuS in the mixture lies 8 meV per atom below a measured form, which is in space group P6_3/mmc (COD 9009723).", "Whether the band gap is direct is left open, since the calculated cell, of 32 atoms, is nearly 16 copies of a smaller one, whose bands it folds together.", "Without a U, the gap in r²SCAN of a compound with moments on an open d shell can be several times too narrow."]}, "run_times": {"relaxation_and_ground_state": ["The learned potential PET-OMat, first guess at the structure, which DFT may not use (16 atoms): 11 s on 4 vCPUs (AMD EPYC).", "r²SCAN single point, 7 runs (16 atoms): from 15 s (54 k-points, light settings) to 68 s (128 k-points, spin-polarised) on 4 vCPUs (Intel Xeon), summing to 4.2 min.", "r²SCAN single point, 8 runs (spin-polarised): from 14 s (32 atoms, 3×3×3 k-mesh, light settings) to 61 s (64 atoms, 20 k-points, light settings) on 16 vCPUs (AMD EPYC), summing to 3.6 min.", "r²SCAN relaxation (16 atoms, 54 k-points, spin-polarised, 5 steps): 21 s on 16 vCPUs (AMD EPYC).", "r²SCAN single point with band energies, 4 runs (32 atoms, spin-polarised): from 29 s (24 k-points, bands at 10 k-points) to 76 s (64 k-points, bands at 44 k-points) on 16 vCPUs (AMD EPYC), summing to 3.5 min.", "r²SCAN+SOC single point with band energies (32 atoms, 24 k-points, bands at 10 k-points): 58 s on 16 vCPUs (AMD EPYC).", "Together these used 2.5 vCPU-hours."]}}